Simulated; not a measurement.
{"material": "amorphous SiO₂/largely crystalline HfO₂ with an oxide layer of 50% Ba and 50% Tl", "family": "dipole layers between amorphous silica and largely crystalline hafnia", "design": {"dopant": "Tl", "codopant": "Ba", "share": 50}, "added_cations_1e14_per_cm2": {"Ba": 3.63, "Tl": 3.63}, "method": "Learned potentials made this structure. NEP89 quenched the two films, and PET-MAD relaxed them, and then, with every mass set to 25 u, melted the middle of the stack at 5000 K, held it at 3200 K for 4.5 ps, cooled it to 1400 K in 9 ps and then to 100 K, and relaxed it. r²SCAN at 500 eV (PAW, Γ point, dipole correction) then relaxed it for up to 12 steps, towards 0.12 eV/Å. Atoms tagged 0 stayed where the potentials put them, and those tagged 2 moved as one body. The undoped stacks' and crystalline oxides' values were calculated beforehand in the DFT code, with the same PAW files. A threshold shift is the vacuum step of a blank, which is the same stack with a layer of HfO₂, less this stack's.", "check_against_measurements": "This method missed its check: for six elements, differences between mean shifts were 0.32 V off, where 0.25 was allowed and predicting no change gives 0.44. That supports a large change's direction, and not its size. The other quantities are unchecked. No measured shift was compared for Ba. No measured shift was compared for Tl.", "limits": "There is no silicon channel, gate metal or fixed charge, and the layer was put at the interface by hand. The potentials have no explicit long-range electrostatics. PET-MAD's energies favour large dipoles more than r²SCAN's do, so it probably exaggerates differences between layers. The slab's free faces can set its gap. The melt's height is fixed by an assumed volume for each oxide, which the added thickness mostly repeats.", "note": "This is one small glass. Its step scatters from glass to glass by 0.6 to 1.2 V, depending on the layer, so only the mean of many is a prediction. A state's shares are as the DFT code divides it among the atoms, and another division would give other shares.", "zero_of_the_shifts": "The blank only adds HfO₂ to HfO₂, which should shift nothing, yet its vacuum step lies 0.26 ± 0.05 V from that of the stack with no layer, for an unknown cause. So the zero of these shifts is unsure by about that much, and those from the blank were mostly more negative than the measured ones.", "threshold_shift_of_all_cells_V": {"mean": -1.198, "standard_error": 0.087, "cells": 123, "mean_from_the_stack_with_no_layer": -0.944}, "r2SCAN": {"vacuum_step_hafnia_less_silica_eV": 0.61, "slab_gap_eV": 2.809, "highest_filled_state_shares": {"O": 0.66, "Si": 0.01, "Hf": 0.02, "Tl": 0.3, "Ba": 0.01}, "lowest_empty_state_shares": {"O": 0.31, "Si": 0.01, "Hf": 0.01, "Tl": 0.54, "Ba": 0.13}, "threshold_shift_V": -2.169, "largest_force_left_eV_per_angstrom": 0.234, "dopants": {"Ba": {"effective_coordination_number": 5.0, "oxygen_bond_angstrom": 2.648, "share_of_its_oxygens_on_Si": 0.55, "share_of_its_oxygens_on_Hf": 0.55}, "Tl": {"effective_coordination_number": 2.66, "oxygen_bond_angstrom": 2.518, "share_of_its_oxygens_on_Si": 0.5, "share_of_its_oxygens_on_Hf": 0.58}}, "Si_O_Si_bridges": 44, "oxygens_on_one_Si": 8, "O_O_bonds": 0}, "structure_from_the_learned_potentials": {"cell_angstrom": [10.5, 10.5, 29.0], "elements": "O O Si O O O O Si Si O O Si O O O Si O O Si Si Si O O Si O O O Si O O Si Si O O O O O Si Si O O O Si Si O O Si O O Si O O O O O O O O O Si O Si Si O O O O Si Si O O Si O Hf O Hf O Hf Hf O O Hf Hf O O O O Hf O O O O O O O Hf O Hf O Hf O Hf O O Hf O O Hf O O O Hf O Hf O O O O O Hf O O O Hf O O O O Hf Hf O Hf Hf Hf O O O Hf O O O O O Hf Tl O Ba O O O Ba Ba O O Ba Tl Tl Tl", "tags": "01110100010100111001001000001100110001001010111011101010000110101111011111221112112122221122211211111212211122222222111112111212122112122221122211111111111111", "positions_angstrom": [[2.293, 9.936, 7.002], [7.885, 1.786, 10.546], [4.024, 6.771, 16.299], [8.743, 4.473, 10.512], [10.026, 10.475, 7.208], [9.03, 6.547, 12.056], [7.614, 9.796, 5.899], [3.198, 8.731, 6.408], [0.568, 2.601, 8.475], [5.795, 2.848, 11.206], [9.346, 1.275, 5.111], [5.272, 9.591, 9.436], [1.461, 1.271, 8.483], [9.196, 4.045, 5.242], [3.882, 6.951, 12.367], [6.363, 6.653, 9.511], [8.084, 6.517, 14.508], [6.15, 9.936, 8.054], [1.002, 10.329, 7.902], [5.119, 6.524, 13.29], [3.392, 6.002, 7.284], [3.493, 7.612, 7.561], [6.453, 7.217, 12.677], [0.441, 7.893, 5.608], [5.853, 1.203, 6.093], [0.282, 7.858, 7.249], [1.754, 5.787, 7.351], [6.083, 5.442, 6.55], [8.535, 8.873, 13.172], [5.871, 0.221, 10.464], [0.398, 6.431, 8.06], [9.341, 2.633, 6.031], [5.78, 5.444, 10.425], [3.612, 3.93, 10.832], [2.081, 8.043, 5.336], [0.166, 2.857, 6.933], [4.703, 9.292, 5.926], [2.843, 4.615, 9.565], [6.062, 10.117, 6.438], [10.09, 9.16, 5.026], [2.597, 6.121, 10.108], [6.029, 2.026, 8.553], [2.413, 6.788, 11.628], [9.2, 10.286, 5.802], [1.001, 9.442, 9.278], [1.52, 3.767, 9.166], [2.218, 9.683, 10.423], [9.614, 5.577, 7.464], [9.646, 2.577, 12.23], [5.116, 4.307, 11.352], [9.912, 2.374, 9.518], [6.267, 6.156, 7.993], [2.03, 8.34, 11.315], [4.55, 5.86, 6.083], [3.658, 9.764, 9.612], [10.116, 6.56, 5.096], [7.469, 5.895, 5.776], [5.995, 3.833, 6.554], [8.076, 2.392, 7.011], [6.334, 1.74, 10.129], [6.321, 3.266, 16.043], [9.087, 5.544, 5.887], [9.073, 2.905, 10.787], [3.85, 4.76, 8.254], [1.727, 0.389, 11.337], [7.933, 6.906, 9.788], [5.611, 8.053, 9.797], [9.113, 6.065, 10.513], [6.465, 2.39, 7.036], [5.28, 4.848, 12.91], [10.482, 6.438, 9.654], [8.032, 7.364, 13.14], [7.662, 4.856, 17.992], [8.125, 0.767, 19.731], [4.709, 0.442, 21.964], [8.201, 1.704, 23.543], [9.773, 8.012, 16.448], [1.347, 5.709, 19.831], [3.037, 3.134, 18.741], [6.447, 2.855, 23.972], [4.674, 4.354, 18.358], [6.412, 8.517, 18.52], [9.947, 4.29, 22.44], [10.059, 9.627, 20.256], [4.709, 5.692, 21.958], [9.954, 0.414, 23.917], [1.198, 0.448, 21.959], [4.703, 6.952, 23.54], [1.286, 9.778, 18.158], [3.122, 6.964, 19.951], [9.957, 8.105, 23.97], [8.205, 8.42, 22.157], [4.706, 8.419, 22.151], [6.438, 9.795, 20.278], [9.582, 5.011, 15.925], [4.702, 1.704, 23.543], [4.547, 1.835, 18.054], [4.768, 5.755, 19.769], [4.672, 9.578, 18.354], [6.351, 3.095, 18.021], [6.392, 7.02, 19.856], [1.199, 1.705, 23.542], [9.965, 1.659, 19.84], [1.198, 3.172, 22.15], [1.2, 6.955, 23.537], [2.898, 9.718, 20.243], [6.349, 1.818, 19.908], [10.013, 8.692, 18.402], [6.458, 0.414, 23.914], [4.701, 3.166, 22.148], [2.951, 5.662, 23.902], [9.954, 9.542, 22.443], [8.197, 5.698, 21.96], [2.95, 4.285, 22.438], [8.199, 3.171, 22.152], [1.193, 5.695, 21.957], [1.648, 1.82, 18.036], [3.021, 4.479, 20.373], [6.43, 4.49, 20.336], [8.413, 6.522, 16.599], [4.692, 6.976, 17.827], [2.951, 8.102, 23.968], [2.986, 1.771, 20.224], [4.724, 0.611, 19.814], [9.934, 4.872, 20.196], [6.452, 5.663, 23.916], [1.599, 4.536, 18.297], [6.451, 8.104, 23.973], [2.884, 8.412, 18.575], [6.457, 9.538, 22.446], [8.209, 0.447, 21.961], [1.213, 0.657, 19.788], [8.04, 5.647, 19.843], [6.45, 4.289, 22.442], [6.929, 7.936, 16.689], [9.949, 2.856, 23.97], [2.951, 0.413, 23.91], [8.203, 6.952, 23.544], [2.95, 2.854, 23.968], [4.946, 6.846, 14.87], [3.227, 5.404, 16.052], [1.204, 8.422, 22.146], [9.948, 5.664, 23.912], [2.954, 9.538, 22.443], [4.114, 3.342, 15.267], [8.16, 9.729, 18.34], [10.024, 3.218, 17.693], [2.94, 8.01, 16.44], [1.433, 5.994, 12.558], [0.989, 7.324, 18.728], [7.998, 3.855, 14.237], [9.639, 10.184, 11.371], [8.736, 7.12, 18.67], [7.942, 1.868, 17.999], [1.037, 6.466, 15.031], [2.65, 0.415, 16.243], [1.743, 2.518, 12.567], [7.947, 9.977, 15.547]]}, "structure_after_r2SCAN": {"cell_angstrom": [10.5, 10.5, 29.0], "elements": "O O Si O O O O Si Si O O Si O O O Si O O Si Si Si O O Si O O O Si O O Si Si O O O O O Si Si O O O Si Si O O Si O O Si O O O O O O O O O Si O Si Si O O O O Si Si O O Si O Hf O Hf O Hf Hf O O Hf Hf O O O O Hf O O O O O O O Hf O Hf O Hf O Hf O O Hf O O Hf O O O Hf O Hf O O O O O Hf O O O Hf O O O O Hf Hf O Hf Hf Hf O O O Hf O O O O O Hf Tl O Ba O O O Ba Ba O O Ba Tl Tl Tl", "tags": "01110100010100111001001000001100110001001010111011101010000110101111011111221112112122221122211211111212211122222222111112111212122112122221122211111111111111", "positions_angstrom": [[2.293, 9.936, 7.002], [7.89, 1.827, 10.627], [4.422, 6.256, 16.039], [8.998, 4.425, 10.888], [10.026, 10.475, 7.208], [9.291, 6.878, 11.93], [7.614, 9.796, 5.899], [3.198, 8.731, 6.408], [0.568, 2.601, 8.475], [5.699, 2.717, 11.185], [9.346, 1.275, 5.111], [5.359, 9.515, 9.45], [1.461, 1.271, 8.483], [9.196, 4.045, 5.242], [4.062, 6.913, 12.233], [6.437, 6.546, 9.53], [8.262, 6.028, 14.238], [6.15, 9.936, 8.054], [1.002, 10.329, 7.902], [5.315, 6.416, 13.123], [3.392, 6.002, 7.284], [3.493, 7.612, 7.561], [6.668, 7.061, 12.488], [0.441, 7.893, 5.608], [5.853, 1.203, 6.093], [0.282, 7.858, 7.249], [1.754, 5.787, 7.351], [6.083, 5.442, 6.55], [8.54, 8.734, 13.507], [5.958, 0.158, 10.452], [0.398, 6.431, 8.06], [9.341, 2.633, 6.031], [5.803, 5.3, 10.341], [3.586, 3.91, 10.816], [2.081, 8.043, 5.336], [0.166, 2.857, 6.933], [4.703, 9.292, 5.926], [2.843, 4.614, 9.556], [6.062, 10.117, 6.438], [10.09, 9.16, 5.026], [2.681, 6.146, 10.043], [6.029, 2.026, 8.553], [2.551, 6.761, 11.588], [9.2, 10.286, 5.802], [1.066, 9.437, 9.274], [1.517, 3.763, 9.164], [2.314, 9.63, 10.398], [9.614, 5.577, 7.464], [9.885, 2.209, 12.133], [5.116, 4.211, 11.302], [9.809, 2.458, 9.39], [6.267, 6.156, 7.993], [2.093, 8.307, 11.322], [4.55, 5.86, 6.083], [3.746, 9.649, 9.582], [10.116, 6.56, 5.096], [7.469, 5.895, 5.776], [5.995, 3.833, 6.554], [8.076, 2.392, 7.011], [6.369, 1.691, 10.123], [6.666, 2.578, 15.827], [9.087, 5.544, 5.887], [9.198, 2.791, 10.827], [3.85, 4.76, 8.254], [1.919, 0.356, 11.325], [8.018, 6.624, 9.752], [5.782, 7.999, 9.811], [9.262, 6.019, 10.576], [6.465, 2.39, 7.036], [5.36, 4.747, 12.822], [10.576, 6.381, 9.644], [8.182, 7.216, 13.16], [8.054, 4.216, 17.662], [8.531, 0.059, 19.421], [5.088, -0.304, 21.62], [8.58, 0.957, 23.198], [10.214, 7.214, 16.187], [1.711, 4.992, 19.49], [3.396, 2.426, 18.378], [6.826, 2.108, 23.627], [5.006, 3.69, 17.988], [6.806, 7.783, 18.296], [10.326, 3.543, 22.096], [10.398, 8.966, 19.916], [5.087, 4.945, 21.614], [10.333, -0.333, 23.573], [1.576, -0.299, 21.615], [5.082, 6.205, 23.196], [1.636, 9.102, 17.838], [3.479, 6.238, 19.656], [10.336, 7.358, 23.626], [8.583, 7.673, 21.812], [5.085, 7.672, 21.807], [6.854, 9.08, 19.957], [9.795, 4.333, 15.509], [5.081, 0.957, 23.199], [4.961, 1.165, 17.774], [5.111, 5.038, 19.449], [5.06, 8.879, 18.08], [6.728, 2.441, 17.858], [6.732, 6.279, 19.614], [1.578, 0.958, 23.197], [10.35, 1.003, 19.518], [1.577, 2.425, 21.806], [1.579, 6.208, 23.192], [3.258, 9.026, 19.932], [6.741, 1.096, 19.627], [10.354, 8.024, 18.062], [6.836, -0.333, 23.57], [5.08, 2.419, 21.804], [3.329, 4.916, 23.558], [10.333, 8.795, 22.099], [8.576, 4.951, 21.615], [3.328, 3.538, 22.093], [8.577, 2.424, 21.808], [1.571, 4.948, 21.612], [1.989, 1.142, 17.674], [3.373, 3.738, 20.015], [6.815, 3.726, 19.931], [8.739, 5.899, 16.302], [5.063, 6.344, 17.573], [3.33, 7.355, 23.624], [3.343, 1.065, 19.869], [5.096, -0.086, 19.492], [10.309, 4.166, 19.813], [6.831, 4.916, 23.572], [2.009, 3.912, 17.87], [6.83, 7.357, 23.629], [3.235, 7.724, 18.342], [6.836, 8.791, 22.101], [8.588, -0.3, 21.617], [1.566, -0.022, 19.469], [8.412, 4.962, 19.519], [6.829, 3.542, 22.098], [7.274, 7.27, 16.436], [10.328, 2.109, 23.626], [3.33, -0.334, 23.566], [8.582, 6.205, 23.2], [3.329, 2.107, 23.624], [5.248, 6.78, 14.682], [3.868, 4.835, 15.582], [1.582, 7.675, 21.802], [10.326, 4.917, 23.568], [3.333, 8.791, 22.099], [4.494, 2.577, 15.152], [8.532, 9.09, 17.964], [10.361, 2.58, 17.352], [3.2, 7.34, 16.26], [1.601, 5.886, 12.466], [1.31, 6.67, 18.532], [8.05, 3.418, 13.973], [9.875, 9.902, 11.75], [9.009, 6.523, 18.415], [8.317, 1.212, 17.708], [1.457, 5.627, 14.992], [2.504, -0.369, 15.794], [1.964, 2.401, 12.578], [7.258, 9.704, 15.581]]}, "run_times": ["melt and quench of 2 cells with the learned potential PET-MAD, 64 runs (158 atoms): 1,939 to 5,186 s each on 4 vCPUs (AMD EPYC, Intel Xeon).", "r²SCAN relaxation, 123 runs (158 atoms): 122 to 1,612 s each on 16 vCPUs (AMD EPYC, Intel Xeon).", "HSE06 single point, 4 runs (158 atoms): 371 to 1,193 s each on 16 vCPUs (AMD EPYC, Intel Xeon)."]}